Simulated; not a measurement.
{"formula": "TbCo3Ga2", "space_group": "P6/mmm", "property": "orbital make-up of the electronic states", "method": {"name": "r²SCAN, with Löwdin's projections of the states", "program": "our DFT code", "known_error": "In our tests on 61 crystals, our DFT code and VASP agreed within 0.05 eV on a centre and 1 point on a share nine times in ten, but another choice of orbitals often changes a share by 10 to 60% of itself, and typically moves a centre by 0.1 eV, or by 0.3 for an early metal's d and 0.7 for a metal's p."}, "notes": ["Our DFT code projects the states on free atoms' orbitals, made orthogonal by Löwdin's method, and our own script averages over energy, so counts and shares are approximate.", "A shell's centre is the mean energy of the middle 80% of its filled states, over all its element's atoms, and its marks are the means around their 10% and 90% points. Its count includes its share of the bonds, so a formally empty shell has one too.", "Energies are from the Fermi level, and states are counted down to −12 eV, or −17 for Tb 5d, Ga 4s and Ga 4p. A shell may have gaps between its marks, so its centre is a mean and needn't be a level. Weight in a distant band can pull a mark far out, and the centre too.", "Densities of states are of both spins, and are converged to about 5%, except beside narrow peaks and in dips. Those at the Fermi level are averaged over about 0.1 eV, so beside a steep edge they take in its tail.", "The rest of the states lies in shells that aren't named, such as most elements' outer s, or in no orbital, as between the atoms. Most metals' empty p shells aren't projected on, so their neighbours' counts and shares take in part of that weight.", "The d shell of Tb is wide enough to take in part of the neighbours' states, so its weight in the filled states and at the Fermi level can be too high.", "The remaining notes are on the crystal's structure and ground state.", "Tb is calculated as trivalent, with its 4f electrons held in the core, so their moment and levels are left out. Its PAW file is pslibrary's, regenerated with an added f projector that was set by agreement with VASP.", "r²SCAN puts the magnetic metals Cr, Fe and Co too low in energy beside many of their compounds, so one that has been made can seem unstable, most of all where that element is among its competing phases.", "r²SCAN can give a metal moments that are too large, or that the real one lacks, and can choose the wrong order."], "caution": "The crystal's structure or ground state is in some doubt; see the notes after the results.", "structure": {"cell": {"a": 8.773, "c": 3.991}, "sites": [["Tb", "1a", 0, 0, 0], ["Tb", "2d", "1/3", "2/3", 0.5], ["Co", "3f", 0.5, 0, 0], ["Co", "6l", 0.1852, 0.3704, 0], ["Ga", "6k", 0.3074, 0, 0.5]], "relaxed_in": "r²SCAN", "starting_structure": "a calculated one from the Materials Project"}, "values": {"filled_shells": {"Tb 5d": {"electrons_per_atom": 2.3, "centre_eV": -2.79, "lower_mark_eV": -7.0, "upper_mark_eV": -0.6}, "Co 3d": {"electrons_per_atom": 7.8, "centre_eV": -2.36, "lower_mark_eV": -4.1, "upper_mark_eV": -0.8}, "Ga 4s": {"electrons_per_atom": 1.1, "centre_eV": -7.34, "lower_mark_eV": -9.7, "upper_mark_eV": -2.9}, "Ga 4p": {"electrons_per_atom": 2.5, "centre_eV": -3.65, "lower_mark_eV": -7.3, "upper_mark_eV": -0.9}}, "states_at_the_fermi_level_per_eV_per_atom": 0.57, "mean_states_per_eV_per_atom_in_ranges_from_the_fermi_level": {"−1.5 to 0 eV": 0.82, "−0.3 to 0 eV": 0.58, "0 to 0.3 eV": 0.7, "0 to 1.5 eV": 0.72}, "shares_at_the_fermi_level_percent": {"Co 3d": 64, "Ga 4p": 14, "Tb 5d": 11, "Ga 4s": 1, "the rest": 10}, "states_at_the_fermi_level_per_eV_per_atom_of_its_element": {"Tb 5d": 0.37, "Co 3d": 0.72, "Ga 4s": 0.02, "Ga 4p": 0.24}}, "ground_state": {"method": "r²SCAN", "program": "our DFT code", "energy_above_hull_meV_per_atom": 72, "magnetic_order_without_4f_moments": "antiferromagnetic"}, "notes_on_the_results": {"notes": ["Within 1.5 eV of the Fermi level the density of states, per eV and atom and averaged over about 0.1 eV, is highest (1.14) at −1.00 eV. Within 1.5 eV of the Fermi level it is lowest (0.53) at −0.05 eV.", "The remaining notes are on the crystal's structure and ground state.", "Another structure of this formula, one from the Materials Project in space group P6/mmm too but with its atoms arranged differently, lies 19 meV per atom below the crystal."]}, "run_times": {"this_property": ["Our DFT code, r²SCAN single point with density of states (36 atoms, 5×5×5 k-mesh, 9×9×9 k-mesh for the density of states, spin-polarised): 2.8 min on 16 vCPUs (AMD EPYC)."]}}